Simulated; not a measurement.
{"formula": "Rb2RuCl6", "space_group": "Fm-3m", "property": "a calculation that gave no result", "of": {"calculation": "a Mössbauer calculation", "settings": {"element": "Ru"}}, "method": {"name": "a Mössbauer calculation, for the crystal as relaxed in r²SCAN+rVV10", "program": "dft"}, "notes": ["The remaining notes are on the crystal's structure and ground state.", "Without a U, the gap in r²SCAN+rVV10 of a compound with moments on an open d shell can be several times too narrow.", "r²SCAN+rVV10 can choose the wrong magnetic order, or give one to a crystal that really has none."], "caution": "The crystal's structure or ground state is in some doubt; see the notes after the results.", "structure": {"cell": {"a": 9.806}, "sites": [["Rb", "8c", 0.25, 0.25, 0.25], ["Ru", "4a", 0, 0, 0], ["Cl", "24e", 0.2383, 0, 0]], "relaxed_in": "r²SCAN+rVV10", "starting_structure": "a calculated one, made by putting other elements into a structure from the Materials Project or the Crystallography Open Database and relaxing it with the learned potential PET-OMat"}, "ground_state": {"method": "r²SCAN+rVV10", "program": "dft", "energy_above_hull_meV_per_atom": 0, "magnetic_order": "ferromagnetic", "kind_of_order_is_decided_in_this_method": false}, "notes_on_the_results": {"notes": ["The electrons settled in another state when they were calculated again.", "The remaining notes are on the crystal's structure and ground state.", "The magnetic order is undecided, since the lowest states are too close to rank with confidence.", "A distortion to a lower symmetry strains the crystal by up to 0.4%, which is averaged out in the structure that is given.", "The ground state leaves out spin–orbit coupling, which is strong on Ru, and can change or remove the moments, and with them the order and any gap."]}, "run_times": {"this_calculation": ["r²SCAN+rVV10 single point with electric field gradients, 3 runs (9 atoms, 196 k-points, spin-polarised): 90 to 99 s each on 4 vCPUs (Intel Xeon), summing to 4.8 min."]}}